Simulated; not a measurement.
{"formula": "Tl3In2GaI6", "space_group": "C2/m", "property": "relaxed structure and formation energy", "method": {"name": "r²SCAN+rVV10", "program": "our DFT code"}, "notes": ["A learned potential took the relaxation's first steps, and DFT finished it. No distortion of lower symmetry was looked for, except any that an order of spins or orbitals brings, so the crystal may be unstable against one.", "The values with spin–orbit coupling rest on a further run, with no atom moved. All the others leave it out. In our tests on six compounds, our DFT code and VASP differed by 0.01 eV per atom on average in the coupling's effect on the formation energy.", "The hull is built from a list of measured and predicted phases of these elements, in the same method. Most of those were relaxed by a learned potential and then loosely by DFT, which in a few left the potential's cell as it was.", "Without spin–orbit coupling, which lowers free atoms of Tl, Pb, Bi and Po, the cohesive energy is too high.", "A label such as Tl1 counts that element's sites, in the structure's order.", "The formation energy is relative to hcp Tl, fcc In, α-Ga and solid I₂.", "Our list of phases has no other structure of this formula, so none was compared.", "Without spin–orbit coupling, the gap in r²SCAN+rVV10 of a halide of Tl or Pb is typically about 10% too narrow.", "With spin–orbit coupling a gap in r²SCAN+rVV10 is usually too narrow, so it needn't be nearer the real one than the gap without."], "values": {"formation_energy_eV_per_atom": -0.546, "energy_above_hull_meV_per_atom": 64, "cohesive_energy_eV_per_atom": 2.55, "band_gap_eV": 1.67, "gap_is_direct": false, "least_direct_gap_eV": 1.7, "density_g_per_cm3": 5.75, "volume_Å3_per_atom": 40.31, "magnetic_order": "none", "formation_energy_with_spin_orbit_eV_per_atom": -0.498, "band_gap_with_spin_orbit_eV": 1.5, "least_direct_gap_with_spin_orbit_eV": 1.52, "dimensions_of_bonding": 3, "is_polar": false, "nearest_neighbours_Å": {"Ga–I": 3.28, "In–I": 3.41, "Tl–I": 3.44}, "neighbours": {"Tl1": "6 I (2 at 3.45 and 4 at 3.52 Å) [TlI₆ octahedron, angles 87 to 93°]", "Tl2": "6 I (2 at 3.44, 3 at 3.45 and 1 at 3.52 Å) [TlI₆ octahedron, angles 85 to 94°]", "In": "6 I at 3.41 to 3.46 Å [InI₆ octahedron, angles 87 to 93°]", "Ga": "6 I (2 at 3.28 and 4 at 3.34 Å) [GaI₆ octahedron]", "I1": "1 Ga at 3.28 Å, 2 In at 3.41 Å and 3 Tl (2 at 3.45 and 1 at 3.52 Å)", "I2": "3 In (2 at 3.43 and 1 at 3.46 Å) and 3 Tl (2 at 3.44 and 1 at 3.45 Å)", "I3": "2 Ga at 3.34 Å, 1 In at 3.42 Å and 3 Tl (1 at 3.45 and 2 at 3.52 Å)"}, "lowest_mixture_of_other_formulas": [{"formula": "TlI", "space_group": "Cmcm", "share_of_atoms": 0.417, "formation_energy_eV_per_atom": -0.724, "structure_is_from": "the Materials Project"}, {"formula": "InI", "space_group": "Cmcm", "share_of_atoms": 0.333, "formation_energy_eV_per_atom": -0.522, "structure_is_from": "the Materials Project"}, {"formula": "TlGaI3", "space_group": "P2_1/c", "share_of_atoms": 0.208, "formation_energy_eV_per_atom": -0.645, "structure_is_from": "Alexandria"}, {"formula": "Ga", "share_of_atoms": 0.042}], "energy_above_that_mixture_meV_per_atom": 64}, "structure": {"cell": {"a": 21.128, "b": 4.839, "c": 9.721, "beta": 103.22}, "sites": [["Tl", "2a", 0, 0, 0], ["Tl", "4i", 0.3305, 0, 0.6622], ["In", "4i", 0.3359, 0, 0.1667], ["Ga", "2c", 0, 0, 0.5], ["I", "4i", 0.1593, 0, 0.5844], ["I", "4i", 0.1676, 0, 0.0847], ["I", "4i", 0.4981, 0, 0.736]], "relaxed_in": "r²SCAN+rVV10", "before_relaxation": {"source": "a calculated one from the Alexandria database", "space_group": "C2/m", "cell": {"a": 21.565, "b": 4.94, "c": 9.909, "beta": 103.21}, "sites": [["Tl", "2a", 0, 0, 0], ["Tl", "4i", 0.3323, 0, 0.6664], ["In", "4i", 0.3355, 0, 0.1704], ["Ga", "2c", 0, 0, 0.5], ["I", "4i", 0.1601, 0, 0.581], ["I", "4i", 0.1671, 0, 0.0804], ["I", "4i", 0.4992, 0, 0.736]]}}, "notes_on_the_results": {"notes": ["Through its 6 I, Tl1 shares edges with 6 Tl, 4 In and 2 Ga, and corners with 2 In and 4 Ga. Through its 6 I, Tl2 shares edges with 6 Tl, 4 In and 2 Ga, and corners with 5 In and 1 Ga. Through its 6 I, In shares edges with 6 Tl, 4 In and 2 Ga, and corners with 6 Tl. Through its 6 I, Ga shares edges with 6 Tl, 4 In and 2 Ga, and corners with 6 Tl.", "No moments survive from a start with parallel spins.", "The band gap is indirect, from the zone-boundary point k = (1, 0, 0) to the zone-boundary point k = (0.5, 0.5, 0). The least direct gap lies at the zone-boundary point k = (1, 0, 0). Here k is in the reciprocal axes of the conventional cell."], "on_the_method": {"known_error": "On compounds with a large volume per atom in our tests, it missed measured formation enthalpies by 0.06 eV per atom and volumes by 1.7% on average. Its competing phases and elements may have used any of our builds. Put on one zero, their energies agreed within 0.13 meV per atom in nine of ten, but about one magnetic run in fifty ended in another state."}}, "run_times": {"relaxation_and_ground_state": ["The learned potential PET-MAD, first guess at the structure, which DFT may not use (12 atoms): 17 s on 4 vCPUs (Intel Xeon).", "Our DFT code, r²SCAN+rVV10 single point, 2 runs (12 atoms): 13 s (15 k-points) and 23 s (25 k-points, spin-polarised) on 4 vCPUs (Intel Xeon).", "Our DFT code, r²SCAN+rVV10 relaxation, 2 runs (12 atoms): 9 s (96 k-points, 2 steps) and 16 s (25 k-points, 8 steps) on 16 vCPUs (Intel Xeon).", "Our DFT code, r²SCAN+rVV10 single point with band energies, 2 runs (12 atoms, 25 k-points): 6 s (bands at 17 k-points) and 9 s (bands at 55 k-points) on 16 vCPUs.", "Our DFT code, r²SCAN+rVV10+SOC single point with band energies, 2 runs (12 atoms, 15 k-points): 11 s (bands at 7 k-points) and 24 s (with a search for the band edges over many further k-points) on 16 vCPUs (Intel Xeon).", "Together these used 24 vCPU-minutes."]}}